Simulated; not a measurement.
{"formula": "K2NbO3F", "space_group": "I4mm", "property": "refractive index and optical absorption", "method": {"name": "r²SCAN by independent particles, moved to HSE06's gap, without excitons, local fields, phonons or spin–orbit coupling", "program": "dft", "known_error": "In our tests on 54 crystals with direct gaps over 1.2 eV, it missed the refractive index measured below the gap by 3% on average, while Abbe numbers were about a quarter too high, and absorption near the edge was often only half the measured."}, "notes": ["The onsets share the error of HSE06's gap. In our tests on 25 oxides of early transition metals to which it gave 2 to 4 eV, HSE06 missed the measured gap, mostly an edge of absorption, by 0.4 eV on average, and was usually too wide.", "The remaining notes are on the crystal's structure and ground state.", "The gap in r²SCAN is typically 20 to 30% too narrow, by our tests."], "structure": {"cell": {"a": 3.957, "c": 13.704}, "sites": [["K", "2a", 0, 0, 0], ["K", "2a", 0, 0, 0.3065], ["Nb", "2a", 0, 0, 0.6454], ["O", "2a", 0, 0, 0.5128], ["O", "4b", 0, 0.5, 0.1621], ["F", "2a", 0, 0, 0.81]], "relaxed_in": "r²SCAN", "starting_structure": "a calculated one from the Materials Project"}, "values": {"refractive_index_at_long_wavelengths": 1.85, "electronic_permittivity": 3.42, "refractive_index_at_589_nm": 1.9, "refractive_index_at_589_nm_by_polarisation": {"across c": 1.94, "along c": 1.82}, "birefringence_at_long_wavelengths": 0.092, "birefringence_at_589_nm": 0.119, "abbe_number": 24, "onset_of_direct_absorption_at_1_per_μm_eV": 3.97, "onset_above_band_gap_eV": 0.91, "onset_of_direct_absorption_at_10_per_μm_eV": 4.87, "direct_absorption_at_589_nm_per_μm": 0, "efficiency_of_an_ideal_solar_cell_0.5_μm_thick_by_direct_absorption_percent": 0.0}, "ground_state": {"method": "r²SCAN", "program": "dft", "energy_above_hull_meV_per_atom": 0, "magnetic_order": "none"}, "notes_on_the_results": {"notes": ["Every transition is moved up by 0.95 eV, which makes the least direct gap 3.97 eV, as in HSE06. The band gap in HSE06 is 3.06 eV, and without phonons nothing is absorbed between the two.", "The transition across r²SCAN's least direct gap, at Γ, is allowed: its Kane energy 2|p|²/m is 3.88 eV, as a mean over polarisations (5.8 across c and 0.00 along c). That is summed over the 2 transitions within about 0.03 eV of the lowest.", "Some polarisation reaches 1 per μm at 3.97 eV, and at 5.81 eV all of them do, a spread of 1.85 eV. By axis, it is first reached at 3.97 eV across c and 5.81 eV along c.", "Up to 11 eV, the mean ε₂, smoothed by 0.1 eV, has peaks of 7.8 at 6.4 eV, 2.5 at 7.4 eV and 2.9 at 10.3 eV.", "Sunlight (AM1.5G) offers 1.6 mA/cm² above the band gap of 3.06 eV, of which a film 500 nm thick on a mirror, with no reflection at its front, absorbs 0.0 by direct transitions. With only the radiative loss of a perfect absorber with that gap, a film's efficiency would be 0.0%. With so indirect a gap a real film also absorbs with a phonon's help, as silicon does, and could be far more efficient."]}, "run_times": {"this_property": ["HSE06 single point with band energies (7 atoms, 147 k-points, bands at 3 k-points): 9 s on 16 vCPUs (AMD EPYC).", "r²SCAN single point with independent-particle optics (7 atoms, 147 k-points, 56 bands, k·p interpolation between the k-points): 23 s on 4 vCPUs (Intel Xeon).", "r²SCAN single point with independent-particle optics (7 atoms, 147 k-points, 1 k-point for the optics, 18 empty bands): 9 s on 4 vCPUs (Intel Xeon).", "Together these used 4.5 vCPU-minutes."]}}